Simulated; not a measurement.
{"formula": "La5Al3", "space_group": "I4/mcm", "property": "magnetic moments under pressure", "method": {"name": "r²SCAN, from cells of slightly less and more volume with the shape and atoms relaxed, at 0 K", "program": "dft", "known_error": "In our tests of r²SCAN on three strongly magnetic metals, the net moment's fall with pressure was within 12% of the measured one in two of them, but three times too small in YFe₂, and in 29 crystals whose d ln m/d ln V was 1 or more, another meta-GGA found no magnetic order in half, and typically differed by a factor of two in the rest."}, "caution": "The crystal's structure or ground state is in some doubt; see the notes after the results.", "values": {"log_moment_slope_with_log_volume": null, "hydrostatic_bulk_modulus_GPa": 39.5}, "structure": {"cell": {"a": 12.77, "c": 5.974}, "sites": [["La", "4b", 0, 0.5, 0.25], ["La", "16k", 0.0869, 0.2202, 0], ["Al", "4a", 0, 0, 0.25], ["Al", "8h", 0.16, 0.66, 0]], "relaxed_in": "r²SCAN", "starting_structure": "a guess, made by putting other elements into another crystal's structure, and relaxing or resizing it with learned potentials"}, "ground_state": {"method": "r²SCAN", "program": "dft", "energy_above_hull_meV_per_atom": 43, "magnetic_order": "ferromagnetic", "kind_of_order_is_decided_in_this_method": false}, "notes_on_the_results": {"notes": ["With 2% less and more volume (steps of 0.02 in ln V), and the shape and atoms relaxed, in the same magnetic order, the pressure changes by +0.84 and −0.74 GPa, which is a bulk modulus of 39.5 GPa. Each 1% of volume changes a by 0.24% and c by 0.53%.", "The moments are too weak for a slope, at 0.050 μB per atom. From the squeezed cell to the stretched one, the integral of the spin density's size is 0.036, 0.050 and 0.083 μB per atom.", "The remaining notes are on the crystal's structure and ground state.", "The magnetic order is undecided, since a rougher run with opposed spins, which are slight within the atomic spheres, ended near or below parallel spins and wasn't followed up. DFT often gives a metal weak moments that the real one lacks, so this one's may not be real."]}, "run_times": {"this_property": ["r²SCAN relaxation in a fixed cell, 7 runs (16 atoms, 180 k-points, spin-polarised): from 58 s (1 step) to 1.8 min (3 steps) on 16 vCPUs (AMD EPYC), summing to 9.4 min."]}}